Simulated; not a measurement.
{"formula": "Mg14MnSb", "space_group": "P-6m2", "property": "electric field gradients and quadrupole couplings", "method": {"name": "r²SCAN", "program": "dft", "known_error": "In our tests on 74 crystals, none a known magnet or with a U, 83 quadrupole couplings lay typically 10% from the measured ones, but small ones can be far off, and in four salts with nearly degenerate d orbitals Fe's Mössbauer splittings were mostly 1.6 to 3 times too large."}, "notes": ["Spin–orbit coupling is left out, which can move the gradients at and beside Sb. In our tests it moved some heavy elements' by next to nothing, and Bi's in Bi₂Se₃ by over half.", "The gradients are those of the magnetic state, whose order, uneven filling of the orbitals or slight distortion can give a site a gradient or an asymmetry that the structure's symmetry forbids.", "The remaining notes are on the crystal's structure and ground state.", "r²SCAN can give a metal moments that are too large, or that the real one lacks, and can choose the wrong order."], "caution": "Some of these results are doubtful; see the notes after them.", "values": {"sites": null}, "structure": {"cell": {"a": 6.311, "c": 10.209}, "sites": [["Mg", "2g", 0, 0, 0.2489], ["Mg", "3j", 0.8329, 0.1671, 0], ["Mg", "3k", 0.8338, 0.1662, 0.5], ["Mg", "6n", 0.4986, 0.5014, 0.2439], ["Mn", "1c", "1/3", "2/3", 0], ["Sb", "1d", "1/3", "2/3", 0.5]], "relaxed_in": "r²SCAN", "starting_structure": "a calculated one from the Alexandria database"}, "ground_state": {"method": "r²SCAN", "program": "dft", "energy_above_hull_meV_per_atom": 69, "magnetic_order": "antiferromagnetic"}, "notes_on_the_results": {"notes": ["The gradients are for atoms at rest. Vzz is the tensor's principal value of largest size, in 10²¹ V/m², and η its asymmetry. C_Q is the size of eQVzz/h, for ¹²¹Sb, which has spin 5/2 and Q = −543 mb (Stone, IAEA, INDC(NDS)-0833, 2021). A site's number counts its element's sites in the structure's order. None is given as a value, since a gradient at Sb didn't settle.", "The gradient at Sb didn't settle, since its Vzz of about +3.44 changes by 1.38 on a coarser mesh of k-points.", "Vzz at other sites: Mg1 under 0.005 in size, Mg2 −0.46, Mg3 +0.88, Mg4 +0.53, Mn −1.16.", "At another element's site that isn't called unsure, a coarser mesh of k-points may change the gradient by up to a quarter, or by 0.04 × 10²¹ V/m² where it is small."]}, "run_times": {"this_property": ["r²SCAN single point with electric field gradients, 2 runs (32 atoms, spin-polarised): 29 s (98 k-points) and 37 s (192 k-points) on 16 vCPUs (AMD EPYC)."]}}